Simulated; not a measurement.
{"formula": "Bi12GeO20", "space_group": "I23", "property": "the elastic constants, and the bulk, shear and Young's moduli", "method": {"name": "small strains, starting from the crystal as relaxed in r²SCAN+rVV10", "program": "our DFT code", "run_in": "r²SCAN+rVV10", "as_run": ["Our DFT code strained the relaxed crystal, in r²SCAN+rVV10."], "in_general": "The cell is strained slightly along each independent direction, its atoms are relaxed, and the elastic constants are read from the stresses, in the ground state's own method and magnetic order. The moduli are Hill's means for a dense polycrystal at 0 K. They say how a perfect crystal gives at first, and nothing of when it yields or breaks. Our DFT code, VASP or ABINIT gives the forces and stresses, and our own scripts fit the constants to them. Outside our DFT code they also relax the atoms, and they correct VASP's stress for its cutoff."}, "notes": ["Our DFT code strained the relaxed crystal, in r²SCAN+rVV10."], "structure": {"cell": {"a": 10.113}, "sites": [["Bi", "24f", 0.0155, 0.1752, 0.6806], ["Ge", "2a", 0, 0, 0], ["O", "8c", 0.1009, 0.1009, 0.1009], ["O", "8c", 0.3047, 0.3047, 0.3047], ["O", "24f", 0.0127, 0.3662, 0.2482]], "relaxed_in": "r²SCAN+rVV10", "starting_structure": "a measured one from the Crystallography Open Database"}, "values": {"bulk_modulus_in_GPa": 68, "shear_modulus_in_GPa": 37, "Young's_modulus_in_GPa": 94}, "notes_on_the_results": {"notes": ["Elastic constants in GPa (atoms relaxed under strains of about 1%): C₁₁ = 140, C₁₂ = 32.6, C₄₄ = 28.4.", "A polycrystal, by Hill's mean: bulk modulus 68.4 GPa, shear modulus 36.8 GPa, Young's modulus 93.6 GPa, Poisson's ratio 0.27."]}, "run_times": {"this_calculation": ["Our DFT code, r²SCAN+rVV10 relaxation in a fixed cell for the elastic constants, 3 runs (33 atoms, 32 k-points): from 15 s (1 step) to 5.8 min (8 steps) on 16 vCPUs (AMD EPYC), summing to 9.1 min."]}}